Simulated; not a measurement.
{"material": "amorphous SiO₂/largely crystalline HfO₂ with an oxide layer of 75% Pr and 25% Sr", "family": "dipole layers between amorphous silica and largely crystalline hafnia", "design": {"dopant": "Sr", "codopant": "Pr", "share": 75}, "added_cations_1e14_per_cm2": {"Pr": 5.44, "Sr": 1.81}, "method": "Learned potentials made this structure. NEP89 quenched the two films, and PET-MAD relaxed them, and then, with every mass set to 25 u, melted the middle of the stack at 5000 K, held it at 3200 K for 4.5 ps, cooled it to 1400 K in 9 ps and then to 100 K, and relaxed it. r²SCAN in our DFT code at 500 eV (PAW, Γ point, dipole correction) then relaxed it for up to 12 steps, towards 0.12 eV/Å. Atoms tagged 0 stayed where the potentials put them, and those tagged 2 moved as one body. The undoped stacks' and crystalline oxides' values were calculated beforehand in our DFT code, with the same PAW files. A threshold shift is the vacuum step of a blank, which is the same stack with a layer of HfO₂, less this stack's. The learned potential is poor for open 4f shells, so it melted La in place of Pr, and only the DFT relaxation tells the two apart. There Pr is trivalent, with its 4f electrons held in the core, so their levels are left out of the gap.", "check_against_measurements": "This method missed its check: for six elements, differences between mean shifts were 0.32 V off, where 0.25 was allowed and predicting no change gives 0.44. That supports a large change's direction, and not its size. The other quantities are unchecked. No measured shift was compared for Pr. Measured with Sr alone, in other stacks: the most negative of five caps of unknown dose (Kirsch et al., Applied Physics Letters, 2008), whose shifts were 0.25 to 0.6 V in size (Sivasubramani et al., VLSI Symposium 2007).", "limits": "There is no silicon channel, gate metal or fixed charge, and the layer was put at the interface by hand. The potentials have no explicit long-range electrostatics. PET-MAD's energies favour large dipoles more than r²SCAN's do, so it probably exaggerates differences between layers. The slab's free faces can set its gap. The melt's height is fixed by an assumed volume for each oxide, which the added thickness mostly repeats.", "note": "This is one small glass. Its step scatters from glass to glass by 0.6 to 1.2 V, depending on the layer, so only the mean of many is a prediction. A state's shares are as our DFT code divides it among the atoms, and another division would give other shares.", "caution": "Some of these results are doubtful; see the notes after them.", "zero_of_the_shifts": "The blank only adds HfO₂ to HfO₂, which should shift nothing, yet its vacuum step lies 0.26 ± 0.05 V from that of the stack with no layer, for an unknown cause. So the zero of these shifts is unsure by about that much, and those from the blank were mostly more negative than the measured ones.", "threshold_shift_of_all_cells_V": {"mean": -0.801, "standard_error": 0.067, "cells": 128, "mean_from_the_stack_with_no_layer": -0.536}, "r2SCAN": {"vacuum_step_hafnia_less_silica_eV": 0.635, "slab_gap_eV": 3.467, "highest_filled_state_shares": {"O": 0.95, "Si": 0.0, "Hf": 0.04, "Pr": 0.0, "Sr": 0.0}, "lowest_empty_state_shares": {"O": 0.69, "Si": 0.21, "Hf": 0.01, "Pr": 0.08, "Sr": 0.02}, "threshold_shift_V": -1.431, "largest_force_left_eV_per_angstrom": 0.375, "dopants": {"Pr": {"effective_coordination_number": 4.64, "oxygen_bond_angstrom": 2.35, "share_of_its_oxygens_on_Si": 0.22, "share_of_its_oxygens_on_Hf": 0.56}, "Sr": {"effective_coordination_number": 4.69, "oxygen_bond_angstrom": 2.476, "share_of_its_oxygens_on_Si": 0.0, "share_of_its_oxygens_on_Hf": 0.7}}, "Si_O_Si_bridges": 46, "oxygens_on_one_Si": 4, "O_O_bonds": 0}, "structure_from_the_learned_potentials": {"cell_angstrom": [10.5, 10.5, 29.0], "elements": "O Si O O Si O O O Si O O O Si Si O O Si O O Si Si Si O O O O O O O Si Si O O Si O Si Si O Si O O O O O O O Si O O Si O Si O Si O Si O O O Si O O O Si O O Si Si O O O O O O Hf O O Hf O Hf O Hf O O Hf O O O O O O Hf O O Hf Hf O O Hf O Hf O O O O O O Hf Hf Hf O Hf O Hf Hf O Hf O O O O Hf O O O Hf Hf O O Hf O O O Hf O O Hf O O O Hf O O O Pr O O Pr O O O O O O Pr Pr O Sr Sr Pr O O Pr", "tags": "1110100111100111100000000110110111001101000010001111101001101001000010112221222212112121221121211111221121111122211211221122122112221211122212211111111111111111111", "positions_angstrom": [[0.417, 8.603, 12.178], [9.704, 9.668, 11.801], [5.999, 6.204, 8.897], [5.727, 4.44, 7.146], [4.513, 7.363, 11.774], [9.86, 3.636, 5.746], [4.069, 10.345, 7.484], [7.663, 7.868, 10.4], [0.8, 1.639, 11.665], [6.896, 3.888, 9.533], [4.76, 5.922, 12.424], [3.89, 1.062, 5.142], [5.192, 7.603, 5.93], [5.674, 1.718, 10.807], [0.896, 4.783, 9.868], [3.213, 5.727, 8.936], [1.616, 6.039, 9.092], [2.062, 2.992, 5.495], [9.553, 6.292, 5.904], [6.739, 4.906, 8.303], [4.602, 10.347, 5.939], [10.162, 10.208, 6.372], [0.714, 2.523, 7.682], [4.682, 3.587, 5.058], [3.867, 2.398, 7.4], [5.764, 8.31, 12.241], [2.345, 1.306, 12.128], [0.279, 1.008, 5.574], [8.899, 2.241, 9.014], [8.5, 8.661, 9.233], [3.622, 2.554, 5.781], [1.435, 7.334, 10.063], [4.855, 2.971, 11.346], [7.359, 7.961, 12.028], [6.201, 0.14, 6.107], [4.479, 6.776, 8.774], [1.789, 8.239, 11.344], [0.615, 1.482, 10.091], [4.22, 1.172, 8.426], [3.138, 1.188, 9.612], [7.399, 4.626, 5.17], [4.439, 8.884, 5.232], [8.222, 4.952, 7.617], [5.248, 6.187, 5.135], [5.627, 1.375, 9.195], [1.017, 6.368, 7.611], [5.783, 4.693, 5.553], [9.318, 7.638, 8.24], [0.352, 5.711, 12.274], [0.063, 4.526, 11.28], [2.425, 9.616, 10.813], [3.254, 0.457, 11.044], [10.229, 0.626, 12.34], [8.778, 4.847, 6.07], [4.821, 0.434, 11.505], [7.301, 9.563, 6.609], [8.658, 9.953, 5.831], [0.757, 3.209, 12.053], [2.964, 7.688, 12.333], [10.303, 7.266, 6.995], [7.281, 1.891, 11.106], [10.142, 0.188, 7.926], [4.367, 7.405, 7.3], [8.068, 2.996, 10.174], [7.586, 9.566, 8.212], [0.325, 8.695, 6.341], [10.347, 1.604, 8.693], [0.586, 2.57, 6.066], [9.061, 3.982, 10.998], [6.732, 8.081, 6.207], [9.466, 9.602, 10.193], [4.377, 7.636, 10.153], [8.776, 9.471, 21.928], [5.276, 6.748, 22.127], [1.777, 8.223, 23.513], [1.696, 7.782, 18.169], [3.518, 1.827, 23.937], [0.023, 0.386, 22.407], [5.27, 4.219, 21.93], [0.023, 5.635, 22.414], [8.819, 5.246, 18.193], [5.278, 8.222, 23.517], [3.536, 5.37, 20.142], [8.718, 2.545, 18.315], [7.024, 0.384, 22.414], [3.483, 8.076, 19.966], [7.022, 1.824, 23.942], [6.955, 2.832, 19.997], [0.026, 9.518, 23.88], [1.774, 6.748, 22.125], [7.043, 8.084, 19.892], [8.722, 3.988, 19.83], [1.773, 1.499, 22.121], [10.447, 1.543, 16.487], [8.77, 2.971, 23.518], [1.782, 9.183, 19.801], [5.273, 0.044, 18.338], [10.328, 4.85, 15.357], [6.968, 1.31, 18.559], [5.416, 5.282, 18.188], [1.771, 2.97, 23.514], [7.03, 9.518, 23.89], [8.909, 7.845, 18.178], [8.766, 10.48, 18.294], [3.526, 7.078, 23.937], [3.541, 6.109, 16.391], [5.275, 2.561, 18.029], [5.289, 3.996, 19.734], [0.039, 1.41, 18.544], [3.517, 6.601, 18.362], [0.023, 1.823, 23.938], [3.524, 5.635, 22.412], [8.775, 6.749, 22.126], [3.519, 1.337, 18.493], [1.805, 3.943, 19.826], [8.773, 1.501, 22.124], [0.035, 6.616, 18.679], [0.038, 8.052, 20.12], [3.528, 9.52, 23.888], [0.028, 7.076, 23.941], [0.012, 2.888, 20.015], [8.795, 9.196, 19.855], [5.282, 9.469, 21.932], [5.274, 1.497, 22.128], [7.06, 5.381, 20.227], [8.777, 8.222, 23.514], [7.023, 5.634, 22.415], [10.479, 5.394, 20.295], [1.713, 0.029, 18.28], [3.523, 0.385, 22.411], [7.014, 4.266, 23.891], [1.78, 9.47, 21.927], [3.484, 0.101, 20.236], [5.27, 2.972, 23.516], [7.057, 0.1, 20.268], [0.003, 0.11, 20.257], [5.233, 9.153, 19.788], [8.765, 4.221, 21.933], [7.028, 7.074, 23.942], [1.771, 4.219, 21.931], [7.004, 6.642, 18.39], [0.016, 4.266, 23.887], [3.519, 4.27, 23.888], [3.588, 2.836, 19.961], [5.436, 5.838, 15.158], [1.636, 5.254, 18.285], [7.172, 1.108, 16.43], [8.796, 3.358, 16.154], [7.14, 7.068, 16.327], [1.789, 2.584, 18.27], [8.324, 9.245, 12.543], [10.073, 8.665, 15.33], [3.832, 3.816, 14.446], [7.77, 6.748, 12.97], [8.203, 9.271, 16.307], [5.275, 2.104, 15.545], [6.668, 3.952, 15.403], [2.016, 4.02, 16.192], [1.436, 10.241, 15.911], [3.304, 4.138, 12.372], [3.36, 1.292, 16.416], [5.222, 7.792, 18.199], [9.79, 6.665, 14.161]]}, "structure_after_r2SCAN": {"cell_angstrom": [10.5, 10.5, 29.0], "elements": "O Si O O Si O O O Si O O O Si Si O O Si O O Si Si Si O O O O O O O Si Si O O Si O Si Si O Si O O O O O O O Si O O Si O Si O Si O Si O O O Si O O O Si O O Si Si O O O O O O Hf O O Hf O Hf O Hf O O Hf O O O O O O Hf O O Hf Hf O O Hf O Hf O O O O O O Hf Hf Hf O Hf O Hf Hf O Hf O O O O Hf O O O Hf Hf O O Hf O O O Hf O O Hf O O O Hf O O O Pr O O Pr O O O O O O Pr Pr O Sr Sr Pr O O Pr", "tags": "1110100111100111100000000110110111001101000010001111101001101001000010112221222212112121221121211111221121111122211211221122122112221211122212211111111111111111111", "positions_angstrom": [[0.529, 8.784, 12.092], [9.709, 9.681, 11.792], [5.993, 6.193, 8.897], [5.727, 4.44, 7.146], [4.546, 7.439, 11.703], [9.86, 3.636, 5.746], [4.069, 10.345, 7.484], [7.651, 7.863, 10.348], [0.769, 1.65, 11.65], [6.906, 3.868, 9.503], [4.784, 5.947, 12.198], [3.89, 1.062, 5.142], [5.192, 7.603, 5.93], [5.657, 1.734, 10.721], [0.876, 4.791, 9.823], [3.217, 5.725, 8.957], [1.617, 6.054, 9.092], [2.062, 2.992, 5.495], [9.553, 6.292, 5.904], [6.739, 4.906, 8.303], [4.602, 10.347, 5.939], [10.162, 10.208, 6.372], [0.714, 2.523, 7.682], [4.682, 3.587, 5.058], [3.867, 2.398, 7.4], [5.798, 8.36, 12.208], [2.284, 1.235, 12.109], [0.279, 1.008, 5.574], [8.89, 2.219, 9.005], [8.503, 8.67, 9.228], [3.622, 2.554, 5.781], [1.456, 7.341, 10.058], [4.804, 3.029, 11.005], [7.37, 7.896, 11.974], [6.201, 0.14, 6.107], [4.479, 6.776, 8.774], [1.844, 8.308, 11.287], [0.617, 1.446, 10.077], [4.22, 1.172, 8.426], [3.139, 1.26, 9.597], [7.399, 4.626, 5.17], [4.439, 8.884, 5.232], [8.222, 4.952, 7.617], [5.248, 6.187, 5.135], [5.662, 1.274, 9.138], [1.017, 6.368, 7.611], [5.783, 4.693, 5.553], [9.318, 7.638, 8.24], [0.209, 5.778, 12.177], [0.037, 4.549, 11.237], [2.531, 9.616, 10.646], [3.246, 0.487, 11.011], [10.1, 0.718, 12.317], [8.778, 4.847, 6.07], [4.804, 0.516, 11.509], [7.301, 9.563, 6.609], [8.658, 9.953, 5.831], [0.808, 3.241, 11.961], [3.024, 7.788, 12.286], [10.303, 7.266, 6.995], [7.243, 1.9, 11.109], [10.142, 0.188, 7.926], [4.367, 7.405, 7.3], [8.058, 2.974, 10.165], [7.586, 9.566, 8.212], [0.325, 8.695, 6.341], [10.347, 1.604, 8.693], [0.586, 2.57, 6.066], [9.061, 3.926, 10.994], [6.732, 8.081, 6.207], [9.423, 9.634, 10.193], [4.403, 7.717, 10.085], [9.02, 9.216, 21.248], [5.521, 6.493, 21.447], [2.022, 7.968, 22.833], [1.946, 7.594, 17.486], [3.763, 1.572, 23.257], [0.268, 0.131, 21.727], [5.514, 3.964, 21.25], [0.268, 5.38, 21.734], [9.107, 5.131, 17.588], [5.523, 7.967, 22.837], [3.831, 5.107, 19.462], [8.996, 2.341, 17.476], [7.269, 0.129, 21.734], [3.744, 7.821, 19.299], [7.267, 1.569, 23.262], [7.223, 2.593, 19.257], [0.271, 9.263, 23.2], [2.019, 6.493, 21.445], [7.294, 7.835, 19.286], [8.993, 3.74, 19.098], [2.018, 1.244, 21.441], [10.558, 0.678, 15.793], [9.015, 2.716, 22.838], [2.049, 8.928, 19.167], [5.524, -0.176, 17.679], [10.593, 4.186, 14.805], [7.209, 1.067, 17.893], [5.688, 5.053, 17.446], [2.015, 2.715, 22.834], [7.274, 9.263, 23.21], [9.171, 7.668, 17.579], [8.93, 10.28, 17.712], [3.771, 6.823, 23.257], [3.75, 5.99, 15.745], [5.508, 2.332, 17.302], [5.528, 3.769, 19.024], [0.277, 1.076, 17.845], [3.794, 6.381, 17.71], [0.268, 1.568, 23.258], [3.769, 5.38, 21.732], [9.02, 6.494, 21.446], [3.748, 1.058, 17.796], [2.02, 3.667, 19.151], [9.018, 1.246, 21.444], [0.3, 6.4, 18.062], [0.304, 7.796, 19.508], [3.773, 9.266, 23.208], [0.272, 6.821, 23.261], [0.224, 2.599, 19.306], [9.031, 8.954, 19.227], [5.526, 9.214, 21.252], [5.519, 1.242, 21.448], [7.285, 5.122, 19.529], [9.022, 7.967, 22.834], [7.268, 5.379, 21.735], [10.744, 5.108, 19.626], [1.991, -0.218, 17.661], [3.768, 0.13, 21.731], [7.259, 4.012, 23.211], [2.025, 9.214, 21.247], [3.742, -0.157, 19.563], [5.515, 2.717, 22.836], [7.266, -0.135, 19.604], [0.247, -0.146, 19.56], [5.493, 8.923, 19.13], [9.01, 3.966, 21.253], [7.273, 6.819, 23.262], [2.015, 3.964, 21.251], [7.294, 6.419, 17.791], [0.261, 4.011, 23.207], [3.764, 4.014, 23.208], [3.815, 2.592, 19.218], [5.767, 5.54, 14.67], [1.914, 5.052, 17.674], [7.395, 0.733, 15.69], [9.108, 2.508, 15.192], [7.532, 6.808, 15.697], [1.966, 2.322, 17.534], [8.38, 9.129, 12.564], [10.416, 8.025, 14.916], [4.133, 3.632, 13.993], [7.655, 6.561, 12.761], [8.604, 9.094, 15.72], [5.505, 1.861, 14.944], [7.109, 3.647, 14.666], [2.273, 3.841, 15.633], [1.854, 9.455, 15.436], [3.321, 4.188, 12.102], [3.612, 0.9, 15.752], [5.514, 7.568, 17.542], [9.525, 6.091, 14.247]]}, "notes_on_the_results": {"known_limit": "Where our DFT code holds a lanthanide's 4f shell in the core, it uses pslibrary's PAW files with an added f projector. That projector was set by agreement with VASP, so a repeat in VASP isn't wholly independent. "}, "run_times": ["melt and quench of 2 cells with the learned potential PET-MAD, 64 runs (163 atoms): 2,326 to 5,967 s each on 4 vCPUs (AMD EPYC, Intel Xeon).", "r²SCAN relaxation in our DFT code, 128 runs (163 atoms): 181 to 1,067 s each on 16 vCPUs (AMD EPYC, Intel Xeon).", "HSE06 single point in our DFT code, 4 runs (163 atoms): 485 to 1,467 s each on 16 vCPUs (AMD EPYC, Intel Xeon)."]}